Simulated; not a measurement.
{"formula": "Ba2AsF7", "space_group": "C2/c", "property": "spin–orbit splittings at the band edges", "method": {"name": "r²SCAN with spin–orbit coupling", "program": "dft", "known_error": "In our tests on 11 semiconductors with no atom heavier than tellurium, r²SCAN's split-off energies were typically 5% under the measured ones (in Carrier and Wei, arXiv:cond-mat/0403409), while its gaps are usually too narrow, and its spin splittings have had only one test against measurement (Sakano et al., arXiv:1205.3005)."}, "notes": ["The bands, and so the gap, were made self-consistent with spin–orbit coupling, with no atom moved.", "The crystal has an inversion, which with time reversal keeps every level twofold, so no band's spins are split.", "Coordinates of k are in the reciprocal axes of the conventional cell.", "The remaining notes are on the crystal's structure and ground state.", "The gap of a halide in r²SCAN is typically 25 to 35% too narrow, by our tests."], "structure": {"cell": {"a": 13.875, "b": 7.133, "c": 8.829, "beta": 129.64}, "sites": [["Ba", "8f", 0.1944, 0.0449, 0.1006], ["As", "4e", 0, 0.3895, 0.25], ["F", "4e", 0, 0.1363, 0.25], ["F", "8f", 0.0886, 0.344, 0.1452], ["F", "8f", 0.1661, 0.3507, 0.5078], ["F", "8f", 0.1542, 0.1754, 0.7921]], "relaxed_in": "r²SCAN", "starting_structure": "a calculated one from the Alexandria database"}, "values": {"r²SCAN_gap_without_the_coupling_eV": 5.99, "r²SCAN_gap_with_the_coupling_eV": 5.98, "valence_top_at": "Γ", "conduction_bottom_at": "zone-boundary point k = (0.5, 0.5, 0)", "valence_spin_splitting_meV": 0, "valence_spin_splitting_coefficient_α_eV_Å": 0, "conduction_spin_splitting_meV": 0, "conduction_spin_splitting_coefficient_α_eV_Å": 0}, "ground_state": {"method": "r²SCAN", "program": "dft", "energy_above_hull_meV_per_atom": 50, "magnetic_order": "none"}, "notes_on_the_results": {"notes": ["Without the coupling, neither edge is a threefold level that lies clear of the other bands, so no split-off energy is given."]}, "run_times": {"this_property": ["r²SCAN+SOC single point with band energies (20 atoms, 36 k-points, with a search for the band edges over many further k-points): 22 s on 16 vCPUs (AMD EPYC)."]}}